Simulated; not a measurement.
{"material": "amorphous B₅₅Si₂₄Y₂₁ oxide", "family": "silicate glasses and oxynitrides", "design": {"base": "B", "second": "Y", "second_percent": 21, "third": "Si", "third_percent": 24, "fourth": null, "fourth_percent": 0, "nitrogen": 0}, "nominal_atomic_percent": {"B": 20.99, "O": 61.83, "Si": 9.16, "Y": 8.02}, "method": "One cell of this glass, which learned potentials quenched from the melt and DFT then relaxed. One cell's values scatter about the glass's. Springs kept the hot anions from pairing. So fast a quench leaves more disorder than a real glass has, and the composition may really crystallise or unmix. VASP then calculated the cells in r²SCAN+rVV10 at one k-point, without spin. A cell counts as relaxed if no force is over 0.15 eV/Å. A learned potential proposes how the ions follow a strain or a field, and directions in which it slides are pinned. That can leave one cell's modulus a fifth too high. The moduli are Voigt's averages, an upper bound. Neighbours are counted within 1.32 times the cation's usual distance to its three nearest anions, and their means are over the cations. The mean bond length averages each kind of bond's median. The formation energy is from the elements' crystals and molecules, whose runs had their own cutoff and k-meshes, with no correction. The electrons' responses are plain r²SCAN's. The spectrum is of independent electrons on a finer mesh, with the empty bands raised by HSE06's shift. Tauc's line is fitted where α is 30,000 to 200,000 per cm, and no gap is given where it ends well below the cells' lowest transitions. The index is at 633 nm, from ε∞ in a finite field, with that spectrum's dispersion.", "check_against_measurements": {"summary": "Against measurements on dense films and bulk glasses of oxides and oxynitrides, this method's mean error, and its root-mean-square error in a change, were: density 1% low and 5% (45 cases); Young's modulus 18% low and 21% (29 cases); index 1% high and 3% (34 cases); dielectric constant κ 3% low and 37% (76 cases); Tauc gap 13% low and 23% (31 cases, and 1 with no value). Over amorphous materials of all sorts, they were 1% high and 2% for 50 bond lengths, and 1% high and 13% for 53 coordination numbers. No formation energy or thermal conductivity was compared.", "properties": {"density": {"bar": "met", "least_change_taken_as_resolved": "12%"}, "Young's modulus": {"bar": "missed, with an error in a change of 21% (23% among films), against a bar of 11% and 64% for predicting no change", "least_change_taken_as_resolved": "26%"}, "refractive index": {"bar": "missed, with an error in a change of 4.1% among films, against a bar of 3.5% and 19% for predicting no change", "least_change_taken_as_resolved": "7%"}, "dielectric constant κ": {"bar": "missed, with an error in a change of 37% (45% among films), against a bar of 15% and 90% for predicting no change", "least_change_taken_as_resolved": "57%"}, "Tauc gap": {"bar": "missed, with an error in a change of 23%, against a bar of 9% and 39% for predicting no change", "least_change_taken_as_resolved": "26%"}, "mean bond length": {"bar": "missed, with an error in a change of 2.7% among films, against a bar of 2% and 22% for predicting no change", "least_change_taken_as_resolved": "4%"}, "mean coordination number": {"bar": "missed, with an error in a change of 13% (15% among films), against a bar of 10% and 69% for predicting no change", "least_change_taken_as_resolved": "17%"}}}, "atoms_in_the_cell": {"B": 20, "O": 60, "Si": 9, "Y": 8}, "density_g_per_cm3": 2.918, "youngs_modulus_gpa": 57.003, "mean_coordination": 4.054, "mean_bond_length_angstrom": 1.769, "formation_energy_ev_per_atom": -2.924, "bulk_modulus_gpa": 46.861, "shear_modulus_gpa": 21.97, "failures": [], "structure_from_the_learned_potential": {"cubic_cell_side_angstrom": 10.684, "positions_angstrom": {"B": [[9.322, 7.053, 8.398], [3.422, 3.333, 1.392], [0.422, 0.616, 1.093], [2.079, 7.903, 0.687], [9.522, 6.899, 4.927], [8.812, 10.515, 7.931], [5.354, 7.931, 0.844], [9.436, 7.954, 1.296], [2.269, 6.671, 9.254], [2.388, 1.146, 6.429], [1.292, 2.635, 0.034], [6.412, 0.445, 10.107], [1.49, 9.622, 2.39], [9.383, 3.375, 3.812], [6.993, 9.873, 5.289], [6.529, 5.684, 0.89], [10.622, 3.302, 8.591], [8.876, 4.873, 5.823], [4.488, 1.54, 2.838], [5.42, 2.01, 0.699]], "O": [[9.55, 5.895, 9.039], [1.751, 9.157, 1.131], [10.121, 8.064, 8.038], [8.502, 6.593, 3.988], [3.592, 6.592, 8.968], [3.622, 2.611, 2.696], [9.626, 2.07, 3.724], [6.132, 0.105, 5.846], [1.397, 0.749, 7.3], [5.392, 10.669, 9.343], [9.739, 0.359, 0.946], [7.675, 4.677, 6.397], [9.372, 6.557, 1.398], [4.373, 0.695, 3.882], [5.482, 1.352, 1.901], [4.232, 6.298, 3.561], [4.495, 8.948, 5.1], [3.851, 4.733, 1.457], [3.126, 3.771, 8.579], [9.113, 4.255, 2.795], [5.684, 6.634, 0.351], [2.599, 6.961, 1.474], [1.138, 1.231, 0.144], [6.812, 4.651, 0.084], [7.715, 9.739, 8.194], [0.486, 3.29, 9.843], [9.476, 3.834, 5.141], [7.405, 9.908, 4.024], [10.32, 7.935, 4.783], [1.412, 5.852, 8.633], [7.885, 7.104, 8.055], [4.365, 2.787, 0.379], [5.877, 4.655, 8.04], [3.581, 0.476, 6.357], [0.114, 10.443, 4.951], [5.738, 8.359, 2.019], [9.364, 2.956, 8.279], [6.39, 1.785, 10.437], [6.996, 5.809, 2.194], [3.254, 9.219, 8.385], [7.408, 10.363, 10.655], [1.722, 8.96, 3.54], [1.741, 8.606, 6.221], [4.589, 8.653, 10.644], [2.089, 3.286, 0.879], [9.284, 8.525, 0.032], [2.018, 5.003, 3.329], [9.62, 8.725, 2.346], [9.599, 6.025, 5.968], [2.678, 5.306, 6.412], [5.555, 8.344, 8.054], [1.732, 7.692, 10.056], [9.668, 10.615, 9.082], [5.272, 3.827, 5.466], [0.722, 3.675, 7.481], [7.231, 8.63, 5.927], [5.602, 6.399, 6.018], [9.058, 0.45, 6.81], [2.078, 2.181, 5.573], [0.906, 0.212, 2.338]], "Si": [[7.104, 8.405, 7.544], [0.851, 9.007, 4.949], [4.611, 10.567, 5.272], [3.114, 5.809, 2.507], [5.973, 4.868, 6.426], [8.592, 5.772, 2.565], [2.072, 4.62, 7.758], [8.981, 10.102, 10.484], [4.653, 9.228, 9.143]], "Y": [[3.698, 7.465, 6.695], [10.509, 1.85, 6.078], [9.298, 10.589, 3.318], [7.973, 4.569, 8.859], [3.227, 3.892, 4.751], [5.957, 7.535, 3.963], [1.066, 9.432, 8.25], [4.571, 4.756, 9.788]]}}, "structure_relaxed_by_dft": {"cubic_cell_side_angstrom": 10.679, "positions_angstrom": {"B": [[9.314, 6.994, 8.386], [3.389, 3.39, 1.405], [0.531, 0.643, 1.123], [2.046, 7.872, 0.647], [9.513, 6.881, 4.931], [8.822, 10.451, 7.916], [5.424, 7.933, 0.838], [9.449, 7.952, 1.291], [2.227, 6.667, 9.216], [2.377, 1.138, 6.474], [1.301, 2.722, 0.043], [6.431, 0.461, 10.117], [1.526, 9.578, 2.393], [9.4, 3.351, 3.792], [7.026, 9.924, 5.329], [6.504, 5.642, 0.909], [10.58, 3.276, 8.571], [8.854, 4.826, 5.813], [4.397, 1.53, 2.831], [5.334, 2.002, 0.68]], "O": [[9.522, 5.835, 9.041], [1.79, 9.131, 1.124], [10.107, 8.01, 8.017], [8.483, 6.613, 3.986], [3.556, 6.589, 8.945], [3.507, 2.584, 2.671], [9.683, 2.054, 3.664], [6.156, 0.169, 5.871], [1.38, 0.723, 7.328], [5.432, 10.614, 9.369], [9.85, 0.373, 0.914], [7.641, 4.68, 6.378], [9.322, 6.562, 1.395], [4.344, 0.77, 3.946], [5.354, 1.297, 1.863], [4.207, 6.57, 3.467], [4.513, 9.009, 5.133], [3.921, 4.743, 1.571], [3.078, 3.756, 8.593], [9.139, 4.273, 2.811], [5.673, 6.611, 0.371], [2.49, 6.848, 1.373], [1.287, 1.323, 0.256], [6.779, 4.616, 0.083], [7.739, 9.676, 8.24], [0.412, 3.24, 9.834], [9.411, 3.752, 5.146], [7.443, 9.951, 4.058], [10.308, 7.924, 4.811], [1.373, 5.843, 8.595], [7.872, 7.047, 8.025], [4.306, 2.821, 0.381], [5.829, 4.681, 8.019], [3.606, 0.531, 6.427], [0.149, 10.425, 4.935], [5.956, 8.407, 1.942], [9.323, 2.92, 8.227], [6.321, 1.806, 10.427], [6.973, 5.752, 2.214], [3.259, 9.224, 8.389], [7.491, 10.469, 10.664], [1.736, 8.889, 3.535], [1.757, 8.586, 6.215], [4.575, 8.62, 10.668], [2.074, 3.49, 0.822], [9.287, 8.54, 0.032], [2.067, 5.063, 3.408], [9.705, 8.717, 2.338], [9.609, 5.961, 5.929], [2.678, 5.277, 6.396], [5.554, 8.304, 8.079], [1.69, 7.706, 10.0], [9.713, 10.589, 9.046], [5.239, 3.832, 5.444], [0.697, 3.649, 7.466], [7.218, 8.656, 5.947], [5.598, 6.413, 5.968], [9.029, 0.365, 6.77], [2.036, 2.147, 5.592], [0.982, 0.186, 2.362]], "Si": [[7.099, 8.369, 7.554], [0.861, 8.975, 4.937], [4.624, 10.624, 5.324], [3.119, 5.87, 2.52], [5.953, 4.882, 6.399], [8.567, 5.769, 2.574], [2.043, 4.6, 7.734], [9.042, 10.126, 10.476], [4.651, 9.199, 9.162]], "Y": [[3.701, 7.454, 6.653], [10.481, 1.811, 6.083], [9.333, 10.577, 3.295], [7.922, 4.523, 8.853], [3.195, 3.814, 4.752], [5.983, 7.64, 3.941], [1.066, 9.385, 8.235], [4.534, 4.759, 9.782]]}}, "run_times": ["melt and quench on the learned potential PET-MAD-S 1.6 (with VASP's single points, to correct its pressure), 6 runs (97 to 102 atoms): 6,422 to 9,020 s each on 4 vCPUs (AMD EPYC).", "r²SCAN+rVV10 relaxation in VASP, 6 runs (97 to 102 atoms): 378 to 991 s each on 16 vCPUs (AMD EPYC, Intel Xeon).", "r²SCAN response to a field in VASP, 4 runs (97 to 102 atoms): 1,168 to 2,226 s each on 16 vCPUs (AMD EPYC).", "r²SCAN+rVV10 force constants in VASP, 4 runs (97 to 102 atoms): 418 to 578 s each on 16 vCPUs (AMD EPYC, Intel Xeon).", "r²SCAN+rVV10 elastic constants in VASP, 6 runs (97 to 102 atoms): 683 to 1,179 s each on 16 vCPUs (AMD EPYC, Intel Xeon).", "HSE06 levels in VASP, 4 runs (97 to 102 atoms): 110 to 182 s each on 16 vCPUs (AMD EPYC, Intel Xeon).", "r²SCAN optical spectrum in VASP, 4 runs (97 to 102 atoms): 380 to 589 s each on 16 vCPUs (AMD EPYC, Intel Xeon).", "r²SCAN response to a field in VASP (again, by damped steps, as the Born charges had missed their sum rule) (102 atoms): 1,980 s on 16 vCPUs (Intel Xeon)."]}